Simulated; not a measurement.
{"formula": "PdPt9Ga2", "space_group": "P4/mmm", "property": "orbital make-up of the electronic states", "method": {"name": "r²SCAN, with Löwdin's projections of the states", "program": "our DFT code", "known_error": "In our tests on 61 crystals, our DFT code and VASP agreed within 0.05 eV on a centre and 1 point on a share nine times in ten, but another choice of orbitals often changes a share by 10 to 60% of itself, and typically moves a centre by 0.1 eV, or by 0.3 for an early metal's d and 0.7 for a metal's p."}, "notes": ["Our DFT code projects the states on free atoms' orbitals, made orthogonal by Löwdin's method, and our own script averages over energy, so counts and shares are approximate.", "A shell's centre is the mean energy of the middle 80% of its filled states, over all its element's atoms, and its marks are the means around their 10% and 90% points. Its count includes its share of the bonds, so a formally empty shell has one too.", "Energies are from the Fermi level, and states are counted down to −12 eV, or −17 for Ga 4s and Ga 4p. A shell may have gaps between its marks, so its centre is a mean and needn't be a level. Weight in a distant band can pull a mark far out, and the centre too.", "Densities of states are of both spins, and are converged to about 5%, except beside narrow peaks and in dips. Those at the Fermi level are averaged over about 0.1 eV, so beside a steep edge they take in its tail.", "The rest of the states lies in shells that aren't named, such as most elements' outer s, or in no orbital, as between the atoms. Most metals' empty p shells aren't projected on, so their neighbours' counts and shares take in part of that weight.", "These states are calculated without spin–orbit coupling, which would split Pt 5d."], "structure": {"cell": {"a": 3.933, "c": 11.651}, "sites": [["Pd", "1a", 0, 0, 0], ["Pt", "1c", 0.5, 0.5, 0], ["Pt", "2e", 0, 0.5, 0.5], ["Pt", "2h", 0.5, 0.5, 0.3355], ["Pt", "4i", 0, 0.5, 0.1708], ["Ga", "2g", 0, 0, 0.3309]], "relaxed_in": "r²SCAN", "starting_structure": "a calculated one from the Alexandria database"}, "values": {"filled_shells": {"Pd 4d": {"electrons_per_atom": 9.2, "centre_eV": -2.81, "lower_mark_eV": -5.5, "upper_mark_eV": -0.6}, "Pt 5d": {"electrons_per_atom": 8.9, "centre_eV": -3.46, "lower_mark_eV": -6.0, "upper_mark_eV": -1.0}, "Ga 4s": {"electrons_per_atom": 1.2, "centre_eV": -7.46, "lower_mark_eV": -9.9, "upper_mark_eV": -1.2}, "Ga 4p": {"electrons_per_atom": 2.1, "centre_eV": -5.1, "lower_mark_eV": -7.9, "upper_mark_eV": -1.8}}, "states_at_the_fermi_level_per_eV_per_atom": 0.9, "mean_states_per_eV_per_atom_in_ranges_from_the_fermi_level": {"−1.5 to 0 eV": 1.0, "−0.3 to 0 eV": 0.89, "0 to 0.3 eV": 0.86, "0 to 1.5 eV": 0.38}, "shares_at_the_fermi_level_percent": {"Pt 5d": 81, "Pd 4d": 8, "Ga 4p": 2, "Ga 4s": 2, "the rest": 7}, "states_at_the_fermi_level_per_eV_per_atom_of_its_element": {"Pd 4d": 0.85, "Pt 5d": 0.98, "Ga 4s": 0.088, "Ga 4p": 0.11}}, "ground_state": {"method": "r²SCAN", "program": "our DFT code", "energy_above_hull_meV_per_atom": 26, "magnetic_order": "none"}, "notes_on_the_results": {"notes": ["Within 1.5 eV of the Fermi level the density of states, per eV and atom and averaged over about 0.1 eV, is highest (1.38) at the lower end of that range. Within 1.5 eV of the Fermi level it is lowest (0.14) at +1.20 eV."]}, "run_times": {"this_property": ["Our DFT code, r²SCAN single point with density of states (12 atoms, 243 k-points, 1,734-point k-mesh for the density of states): 29 s on 16 vCPUs (Intel Xeon)."]}}